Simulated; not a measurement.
{"formula": "CaTa2O6", "space_group": "Pnma", "property": "the electronic and static permittivities, Born charges and optical vibrations at Γ", "method": {"name": "the dielectric response, starting from the crystal as relaxed in RPBE", "program": "our DFT code", "run_in": "RPBE", "as_run": ["Our DFT code calculated the response to a field and the vibrations at Γ by perturbation theory in RPBE, for the relaxed crystal."], "by_quantity": ["birefringence: RPBE, of the electrons alone, at long wavelengths; in size", "refractive index: RPBE, of the electrons alone, at long wavelengths"], "in_general": "Perturbation theory gives the electronic permittivity and, except in most magnets, the Born charges. Where it can't take the ground state's functional, another stands in. Harmonic vibrations give the ions' part. Against measurements, r²SCAN's electronic permittivity was typically 5% off (HSE06's 2%), at worst 31% high or 66% low, and the top frequency 3%. Across 120 crystals, r²SCAN's static permittivity was typically 4% off below 20, and 21% above. Our DFT code gives the electrons' response and force constants. A repeat uses VASP. Our own scripts take slopes where runs give only forces or Berry phases, impose symmetry and sum rules, find the modes, and apply Gonze and Lee's formulas."}, "notes": ["Our DFT code calculated the response to a field and the vibrations at Γ by perturbation theory in RPBE, for the relaxed crystal."], "structure": {"cell": {"a": 11.304, "b": 7.631, "c": 5.485}, "sites": [["Ca", "4c", 0.0392, 0.25, 0.0434], ["Ta", "8d", 0.1411, 0.5057, 0.5321], ["O", "4c", 0.1432, 0.25, 0.451], ["O", "4c", 0.377, 0.25, 0.1538], ["O", "8d", 0.0235, 0.5387, 0.2715], ["O", "8d", 0.2152, 0.0569, 0.8613]], "relaxed_in": "RPBE", "starting_structure": "a measured one from the Crystallography Open Database"}, "values": {"electronic_permittivity": 4.82, "static_permittivity": 64.0, "refractive_index": 2.196, "birefringence": 0.216, "lowest_optical_vibration_at_Γ_in_cm⁻¹": 38, "highest_vibration_at_Γ_without_the_longitudinal_shift_in_cm⁻¹": 861, "highest_vibration_at_Γ_with_the_longitudinal_shift_in_cm⁻¹": 861}, "notes_on_the_results": {"notes": ["Electronic permittivity ε∞, with the ions held: 4.93 along a, 5.24 along b and 4.30 along c, with a mean of 4.82. Well below the gap and above the vibrations, the mean gives a refractive index of 2.196, and the birefringence is 0.216.", "Born charges in e, as means over directions: Ca +2.68 (principal values +2.32, +2.45 and +3.27), Ta +6.93 (principal values +5.26, +7.45 and +8.07), O1 −2.97 (principal values −6.17, −1.56 and −1.17), O2 −2.94 (principal values −5.79, −1.73 and −1.29), O3 −2.56 (principal values −3.80, −2.18 and −1.70), O4 −2.75 (principal values −5.42, −1.69 and −1.15).", "Static permittivity, with the ions free and the cell held: 57.6 along a, 115 along b and 19.6 along c, with a mean of 64.0. Of the 59.2 that the ions add to the mean, 27.8 comes from the vibration at 97 cm⁻¹ (kinetic energy 56% Ta and 37% O), 7.51 from that at 92 cm⁻¹ (60% Ta, 23% O and 17% Ca) and 6.63 from that at 177 cm⁻¹ (64% O and 27% Ca). The polar vibrations' mean frequency, weighted by what each adds and taken over inverse squares, is 116 cm⁻¹.", "Optical vibrations at Γ, without the longitudinal shift, run from 38 to 861 cm⁻¹, and number 105. The lowest one's kinetic energy is 100% Ta, and the highest one's 99% O. With the field that a long polar wave brings, the polar vibrations reach 848 cm⁻¹ at most, so the highest frequency is still the 861 of one that isn't polar."]}, "run_times": {"this_calculation": ["Our DFT code, RPBE DFPT Γ-point phonons, permittivity and Born charges with their ground state (36 atoms, 24 k-points, 128-point k-mesh for the field's response in a reduced basis): 11 min on 16 vCPUs (Intel Xeon)."]}}